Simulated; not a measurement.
{"material": "SrSn₀.₂₅Ti₀.₇₅O₃/KTaO₃ on KTaO₃(001)", "family": "junctions of perovskite oxides", "design": {"substrate": "KTaO3", "face": "001", "first": "SrSn0.25Ti0.75O3", "second": "KTaO3"}, "junction": "SrSn₀.₂₅Ti₀.₇₅O₃/KTaO₃ on KTaO₃(001)", "structure": "perovskite", "substrate": "KTaO₃", "face": "(001)", "method": {"program": "dft", "version": "0.2.0 for most permittivities and relaxations of superlattices", "settings": "PAW at 520 eV. Each layer is relaxed in r²SCAN as a strained bulk crystal. Its band edges are those of a dielectric-dependent hybrid, which is PBE0 with its share of exact exchange set once to the inverse of the layer's electronic permittivity in r²SCAN. r²SCAN adds the shifts from a finer k-mesh and from spin–orbit coupling. The potentials at the atoms of an r²SCAN superlattice line up the two layers, whose middles are held while the interfaces relax, and the barriers are the mean of its two interfaces'."}, "check_against_measurements": {"summary": "The barrier for holes was compared with five measured junctions (Schafranek et al., 2011; Treske et al., 2015; Baniecki et al., 2017; Kim et al., 2019; Hoffmann et al., 2026), which are too few for a verdict. Two of the five are photoemission values that their authors think 0.3 and 0.4 eV too small, and two more junctions were left out since laboratories disagree. Its mean error was 0.58 eV in a value, more than the measured values' mean size of 0.34 eV, and 0.43 eV in a change between two junctions, which beats predicting no change (0.73 eV) only through one of the five. Two barriers calculated as 1.1 eV were measured as 0.16 and 0.30 eV, and one calculated as −0.54 eV as 0.15 eV. HSE06, which hadn't been chosen beforehand, did better on the same five, with 0.37 eV in a value and 0.16 eV in a change. The barrier for electrons did worse than predicting no change, with a mean error of 1.2 eV on six junctions, whose values were derived from valence offsets and gaps, or from tunnelling fits that their authors call underestimates (Kim et al., 2017 and 2019; Cho et al., 2021). Alloys and the gaps are unchecked.", "properties": {"barrier for holes": {"bar": "missed, with too few cases, an error in a change of 0.43 eV, against a bar of 0.35 and 0.73 for predicting no change, and an error in a value of 0.58 eV, against a bar of 0.17", "least_change_taken_as_resolved": "0.75 eV"}}, "failed": {"barrier for electrons": "an error in a change of 0.83 eV, against a bar of 0.13 and 0.27 for predicting no change"}}, "warnings": "An alloy is one small ordered cell, the interfaces are undoped, and the atoms don't vibrate. Whether a layer could be grown, or would relax its strain, separate or take another structure, is untested. Each bulk layer keeps a centre of inversion, so a ferroelectric is calculated unpolarised. The superlattice's free planes can polarise. In five junctions with a titanate, barring their moves in the plane changed the r²SCAN line-up by up to 0.05 eV. Relaxed in the DFT code's r²SCAN, eleven alloys' lattice constants lay from 0.1% below to 0.8% above the interpolated ones, so an alloy's strains can be out by that much. Two B cations in equal amounts are in rock-salt order, whose gap may be far from a random alloy's. The layers share an AO plane at one interface and a BO₂ plane at the other, and the barriers are the mean of the two. Those planes leave no charge even where the cations' valences differ, so any electron gas is left out.", "definitions": "The barrier for electrons is the second layer's conduction edge less the first's, and that for holes is the first's valence edge less the second's. Of the four methods, the last is the result, and the only one that the check against measurements speaks of. The substrate only sets the lattice in the plane. Strain is positive under tension, against a lattice that in an alloy is interpolated linearly between calculated ones.", "barriers_from_the_first_layer_into_the_second_eV": {"r²SCAN": {"electrons": 0.12, "holes": 0.12}, "HSE06": {"electrons": -0.016, "holes": 0.115}, "dielectric-dependent hybrid": {"electrons": 0.036, "holes": 0.149}, "that hybrid with spin–orbit coupling": {"electrons": -0.11, "holes": 0.15}}, "calculated_alignment": "staggered (type II)", "layers": [{"material": "SrSn₀.₂₅Ti₀.₇₅O₃", "is_an_ordered_model_of_an_alloy": true, "strains_along_the_cell_vectors_in_the_plane_percent": [1.26, 1.26], "principal_strains_in_the_plane_percent": [1.26, 1.26], "strain_along_the_growth_percent": -0.72, "mean_bonds_A": {"Sn–O": 2.046, "Ti–O": 1.974}, "mean_B_O_B_angles_degrees": {"in the plane": 169.2, "across the plane": 167.9}, "electronic_permittivity_r2scan": 5.07, "share_of_exact_exchange": 0.197, "orbitals_of_the_edges_r2scan": {"valence": {"O 2p": 0.998}, "conduction": {"O 2p": 0.007, "Ti 3d": 0.993}}, "gap_eV": {"r²SCAN": 2.386, "HSE06": 3.481, "dielectric-dependent hybrid": 3.737, "that hybrid with spin–orbit coupling": 3.736}, "structure_before_relaxing_A": {"symbols": ["O", "O", "O", "O", "O", "O", "O", "O", "O", "O", "O", "O", "Sn", "Ti", "Ti", "Ti", "Sr", "Sr", "Sr", "Sr"], "cell": [[5.643, 0.0, 0.0], [0.0, 5.643, 0.0], [0.0, 0.0, 7.823189]], "positions": [[1.269675, 1.551825, -0.195565], [4.091175, 1.269675, 0.195565], [1.551825, 4.373325, -0.195565], [4.373325, 4.091175, 0.195565], [0.282171, 0.0, 1.955797], [2.539329, 2.8215, 1.955797], [1.269675, 1.551825, 4.10716], [4.091175, 1.269675, 3.716029], [1.551825, 4.373325, 4.10716], [4.373325, 4.091175, 3.716029], [-0.282171, 0.0, 5.867392], [3.103671, 2.8215, 5.867392], [0.0, 0.0, 0.0], [2.8215, 2.8215, 0.0], [0.0, 0.0, 3.911595], [2.8215, 2.8215, 3.911595], [2.8215, 0.0, 1.955797], [0.0, 2.8215, 1.955797], [2.8215, 0.0, 5.867392], [0.0, 2.8215, 5.867392]]}, "structure_after_relaxing_A": {"symbols": ["O", "O", "O", "O", "O", "O", "O", "O", "O", "O", "O", "O", "Sn", "Ti", "Ti", "Ti", "Sr", "Sr", "Sr", "Sr"], "cell": [[5.643, 0.0, 0.0], [0.0, 5.643, 0.0], [0.001965, -0.023359, 7.825039]], "positions": [[1.313498, 1.553889, 7.671076], [4.065346, 1.310592, 0.149483], [1.579619, 4.309049, 7.675556], [4.331467, 4.065752, 0.153963], [0.21863, 0.005099, 2.011561], [2.626269, 2.824732, 1.970446], [1.420849, 1.392276, 4.048714], [4.241306, 1.408615, 3.778968], [1.403659, 4.211026, 4.046072], [4.224116, 4.227365, 3.776326], [5.426335, -0.028458, 5.813478], [3.018696, 2.794909, 5.854593], [-0.0, 0.0, -0.0], [2.8215, 2.8215, -0.0], [0.000983, -0.011679, 3.91252], [2.822483, 2.809821, 3.91252], [2.823577, -0.036071, 2.001846], [0.004528, 2.790093, 2.00271], [2.821388, 0.012712, 5.823193], [-0.002563, 2.829548, 5.822329]]}}, {"material": "KTaO₃", "is_an_ordered_model_of_an_alloy": false, "strains_along_the_cell_vectors_in_the_plane_percent": [0.0, 0.0], "principal_strains_in_the_plane_percent": [0.0, 0.0], "strain_along_the_growth_percent": -0.0, "mean_bonds_A": {"Ta–O": 1.995}, "mean_B_O_B_angles_degrees": {"in the plane": 180.0, "across the plane": 180.0}, "electronic_permittivity_r2scan": 4.91, "share_of_exact_exchange": 0.204, "orbitals_of_the_edges_r2scan": {"valence": {"O 2p": 1.0}, "conduction": {"Ta 5d": 1.0}}, "gap_eV": {"r²SCAN": 2.626, "HSE06": 3.579, "dielectric-dependent hybrid": 3.922, "that hybrid with spin–orbit coupling": 3.775}, "structure_before_relaxing_A": {"symbols": ["O", "O", "O", "O", "O", "O", "O", "O", "O", "O", "O", "O", "Ta", "Ta", "Ta", "Ta", "K", "K", "K", "K"], "cell": [[5.643, 0.0, 0.0], [0.0, 5.643, 0.0], [0.0, 0.0, 7.98]], "positions": [[1.269675, 1.551825, -0.19951], [4.091175, 1.269675, 0.19951], [1.551825, 4.373325, -0.19951], [4.373325, 4.091175, 0.19951], [0.282136, 0.0, 1.995], [2.539364, 2.8215, 1.995], [1.269675, 1.551825, 4.18951], [4.091175, 1.269675, 3.79049], [1.551825, 4.373325, 4.18951], [4.373325, 4.091175, 3.79049], [-0.282136, 0.0, 5.985], [3.103636, 2.8215, 5.985], [0.0, 0.0, 0.0], [2.8215, 2.8215, 0.0], [0.0, 0.0, 3.99], [2.8215, 2.8215, 3.99], [2.8215, 0.0, 1.995], [0.0, 2.8215, 1.995], [2.8215, 0.0, 5.985], [0.0, 2.8215, 5.985]]}, "structure_after_relaxing_A": {"symbols": ["O", "O", "O", "O", "O", "O", "O", "O", "O", "O", "O", "O", "Ta", "Ta", "Ta", "Ta", "K", "K", "K", "K"], "cell": [[5.643, 0.0, 0.0], [0.0, 5.643, 0.0], [0.0, 0.0, 7.979833]], "positions": [[1.410542, 1.410984, 7.979311], [4.232042, 1.410516, 0.000522], [1.410958, 4.232484, 7.979311], [4.232458, 4.232016, 0.000522], [0.000791, -5.2e-05, 1.994958], [2.820709, 2.821448, 1.994958], [1.410542, 1.410984, 3.990439], [4.232042, 1.410516, 3.989395], [1.410958, 4.232484, 3.990439], [4.232458, 4.232016, 3.989395], [5.642209, 5.2e-05, 5.984875], [2.822291, 2.821552, 5.984875], [0.0, -0.0, 0.0], [2.8215, 2.8215, 0.0], [0.0, -0.0, 3.989917], [2.8215, 2.8215, 3.989917], [2.821659, -0.000217, 1.994958], [-0.000159, 2.821283, 1.994958], [2.821341, 0.000217, 5.984875], [0.000159, 2.821717, 5.984875]]}}], "superlattice": {"thicknesses_A": {"KTaO₃": 21.9, "SrSn₀.₂₅Ti₀.₇₅O₃": 25.4}, "atoms_held": [1, 3, 6, 8, 11, 14, 17, 20, 23, 26, 29, 31, 34, 36, 39, 42, 45, 48, 51, 53, 56, 59, 63, 66, 70, 73, 76, 79, 82, 85, 89, 92, 95, 98, 102, 105, 108, 111, 115, 118], "structure_before_relaxing_A": {"symbols": ["O", "O", "O", "O", "O", "O", "O", "O", "O", "O", "O", "O", "O", "O", "O", "O", "O", "O", "O", "O", "O", "O", "O", "O", "O", "O", "O", "O", "O", "O", "O", "O", "O", "Ta", "Ta", "Ta", "Ta", "Ta", "Ta", "Ta", "Ta", "Ta", "Ta", "Ta", "K", "K", "K", "K", "K", "K", "K", "K", "K", "K", "K", "O", "O", "O", "O", "O", "O", "O", "O", "O", "O", "O", "O", "O", "O", "O", "O", "O", "O", "O", "O", "O", "O", "O", "O", "O", "O", "O", "O", "O", "O", "O", "O", "O", "O", "O", "O", "O", "O", "O", "Sn", "Sn", "Sn", "Ti", "Ti", "Ti", "Ti", "Ti", "Ti", "Ti", "Ti", "Ti", "Ti", "Sr", "Sr", "Sr", "Sr", "Sr", "Sr", "Sr", "Sr", "Sr", "Sr", "Sr", "Sr", "Sr"], "cell": [[5.643, 0.0, 0.0], [0.0, 5.643, 0.0], [0.006386, -0.075917, 47.375918]], "positions": [[1.416928, 1.335067, 47.375395], [1.410542, 1.410984, 7.979311], [1.410542, 1.410984, 15.959144], [4.232042, 1.410516, 7.980355], [4.232042, 1.410516, 15.960188], [1.417344, 4.156567, 47.375395], [1.410958, 4.232484, 7.979311], [1.410958, 4.232484, 15.959144], [4.232458, 4.232016, 7.980355], [4.232458, 4.232016, 15.960188], [0.000791, -5.2e-05, 1.994958], [5.643791, -5.2e-05, 9.974791], [5.643791, -5.2e-05, 17.954624], [2.820709, 2.821448, 1.994958], [2.820709, 2.821448, 9.974791], [2.820709, 2.821448, 17.954624], [1.410542, 1.410984, 3.990439], [1.410542, 1.410984, 11.970272], [1.410542, 1.410984, 19.950105], [4.232042, 1.410516, 3.989395], [4.232042, 1.410516, 11.969228], [4.232042, 1.410516, 19.949061], [1.410958, 4.232484, 3.990439], [1.410958, 4.232484, 11.970272], [1.410958, 4.232484, 19.950105], [4.232458, 4.232016, 3.989395], [4.232458, 4.232016, 11.969228], [4.232458, 4.232016, 19.949061], [5.642209, 5.2e-05, 5.984875], [5.642209, 5.2e-05, 13.964708], [2.822291, 2.821552, 5.984875], [2.822291, 2.821552, 13.964708], [2.822291, 2.821552, 21.944541], [-0.0, -0.0, -0.0], [5.643, -0.0, 7.979833], [5.643, -0.0, 15.959666], [2.8215, 2.8215, 7.979833], [2.8215, 2.8215, 15.959666], [5.643, -0.0, 3.989917], [5.643, -0.0, 11.96975], [5.643, -0.0, 19.949583], [2.8215, 2.8215, 3.989917], [2.8215, 2.8215, 11.96975], [2.8215, 2.8215, 19.949583], [2.821659, -0.000217, 1.994958], [2.821659, -0.000217, 9.974791], [2.821659, -0.000217, 17.954624], [5.642841, 2.821283, 1.994958], [5.642841, 2.821283, 9.974791], [5.642841, 2.821283, 17.954624], [2.821341, 0.000217, 5.984875], [2.821341, 0.000217, 13.964708], [5.643159, 2.821717, 5.984875], [5.643159, 2.821717, 13.964708], [5.643159, 2.821717, 21.944541], [1.312024, 1.571408, 23.746837], [1.313989, 1.548049, 31.571876], [1.315954, 1.52469, 39.396915], [4.065837, 1.304752, 24.050283], [4.067802, 1.281393, 31.875322], [4.069767, 1.258034, 39.700361], [4.065346, 1.310592, 0.149483], [1.578145, 4.326568, 23.751317], [1.58011, 4.303209, 31.576356], [1.582075, 4.27985, 39.401395], [4.331958, 4.059912, 24.054763], [4.333923, 4.036553, 31.879802], [4.335888, 4.013194, 39.704841], [4.331467, 4.065752, 0.153963], [0.219121, -0.000741, 25.912361], [0.221086, -0.0241, 33.7374], [0.223051, -0.047459, 41.562439], [2.62676, 2.818892, 25.871246], [2.628725, 2.795533, 33.696285], [2.63069, 2.772174, 41.521324], [1.42134, 1.386436, 27.949514], [1.423305, 1.363077, 35.774553], [1.42527, 1.339718, 43.599592], [4.241797, 1.402775, 27.679768], [4.243762, 1.379416, 35.504807], [4.245727, 1.356057, 43.329846], [1.40415, 4.205186, 27.946872], [1.406115, 4.181827, 35.771911], [1.40808, 4.158468, 43.59695], [4.224607, 4.221525, 27.677126], [4.226572, 4.198166, 35.502165], [4.228537, 4.174807, 43.327204], [5.424861, -0.010939, 21.889239], [5.426826, -0.034298, 29.714278], [5.428791, -0.057657, 37.539317], [5.430756, 5.561984, 45.364356], [3.019187, 2.789069, 29.755393], [3.021152, 2.76571, 37.580432], [3.023117, 2.742351, 45.405471], [5.643491, -0.00584, 23.9008], [5.645456, -0.029199, 31.725839], [5.647421, -0.052558, 39.550878], [2.821991, 2.81566, 23.9008], [2.823956, 2.792301, 31.725839], [2.825921, 2.768942, 39.550878], [2.8215, 2.8215, -0.0], [5.644474, -0.017519, 27.81332], [5.646439, -0.040878, 35.638359], [5.648404, -0.064237, 43.463398], [2.822974, 2.803981, 27.81332], [2.824939, 2.780622, 35.638359], [2.826904, 2.757263, 43.463398], [2.824068, 5.601089, 25.902646], [2.826033, 5.57773, 33.727685], [2.827998, 5.554371, 41.552724], [0.005019, 2.784253, 25.90351], [0.006984, 2.760894, 33.728549], [0.008949, 2.737535, 41.553588], [2.819914, 0.030231, 21.898954], [2.821879, 0.006872, 29.723993], [2.823844, -0.016487, 37.549032], [2.825809, -0.039846, 45.374071], [5.640928, 2.823708, 29.723129], [5.642893, 2.800349, 37.548168], [5.644858, 2.77699, 45.373207]]}, "structure_after_relaxing_A": {"symbols": ["O", "O", "O", "O", "O", "O", "O", "O", "O", "O", "O", "O", "O", "O", "O", "O", "O", "O", "O", "O", "O", "O", "O", "O", "O", "O", "O", "O", "O", "O", "O", "O", "O", "Ta", "Ta", "Ta", "Ta", "Ta", "Ta", "Ta", "Ta", "Ta", "Ta", "Ta", "K", "K", "K", "K", "K", "K", "K", "K", "K", "K", "K", "O", "O", "O", "O", "O", "O", "O", "O", "O", "O", "O", "O", "O", "O", "O", "O", "O", "O", "O", "O", "O", "O", "O", "O", "O", "O", "O", "O", "O", "O", "O", "O", "O", "O", "O", "O", "O", "O", "O", "Sn", "Sn", "Sn", "Ti", "Ti", "Ti", "Ti", "Ti", "Ti", "Ti", "Ti", "Ti", "Ti", "Sr", "Sr", "Sr", "Sr", "Sr", "Sr", "Sr", "Sr", "Sr", "Sr", "Sr", "Sr", "Sr"], "cell": [[5.643, 0.0, 0.0], [0.0, 5.643, 0.0], [0.006386, -0.075917, 47.375918]], "positions": [[1.4256, 1.358629, 47.253806], [1.410542, 1.410984, 7.979311], [1.406951, 1.406043, 15.949884], [4.232042, 1.410516, 7.980355], [4.233063, 1.4063, 15.962928], [1.39772, 4.182739, 47.241374], [1.410958, 4.232484, 7.979311], [1.406648, 4.230628, 15.949345], [4.232458, 4.232016, 7.980355], [4.232977, 4.23073, 15.962241], [0.023888, 0.010689, 1.987311], [5.643791, -5.2e-05, 9.974791], [5.662255, -0.006598, 17.94781], [2.797317, 2.822569, 1.97954], [2.820709, 2.821448, 9.974791], [2.797241, 2.81708, 17.942531], [1.407693, 1.402734, 3.988687], [1.410542, 1.410984, 11.970272], [1.427061, 1.381695, 19.992801], [4.232412, 1.401832, 3.973009], [4.232042, 1.410516, 11.969228], [4.212964, 1.382991, 19.921191], [1.405159, 4.230229, 3.985719], [1.410958, 4.232484, 11.970272], [1.432294, 4.249949, 19.99771], [4.235643, 4.229446, 3.970641], [4.232458, 4.232016, 11.969228], [4.217791, 4.238461, 19.922943], [5.638762, -0.001275, 5.982637], [5.642209, 5.2e-05, 13.964708], [2.824412, 2.820937, 5.981556], [2.822291, 2.821552, 13.964708], [2.890454, 2.808823, 21.898593], [-0.000724, -0.068842, 0.041165], [5.643, 0.0, 7.979833], [5.648717, -0.001793, 15.940252], [2.8215, 2.8215, 7.979833], [2.824282, 2.819856, 15.968758], [5.652014, 0.00289, 4.010233], [5.643, 0.0, 11.96975], [5.647632, -0.008942, 19.917953], [2.827606, 2.823304, 3.949195], [2.8215, 2.8215, 11.96975], [2.837275, 2.811687, 19.978866], [2.824506, -0.022253, 1.974563], [2.821659, -0.000217, 9.974791], [2.82375, -0.005578, 17.930548], [5.647888, 2.805912, 1.973245], [5.642841, 2.821283, 9.974791], [5.646767, 2.81598, 17.943974], [2.82413, 3.1e-05, 5.980056], [2.821341, 0.000217, 13.964708], [5.644364, 2.821978, 5.980021], [5.643159, 2.821717, 13.964708], [5.647234, 2.808746, 22.000192], [1.526687, 1.363268, 23.857746], [1.313989, 1.548049, 31.571876], [1.293116, 1.546096, 39.416628], [4.224765, 1.450445, 24.063013], [4.067802, 1.281393, 31.875322], [4.042108, 1.232127, 39.697583], [4.222934, 1.444728, -0.032743], [1.457409, 4.184474, 23.856093], [1.58011, 4.303209, 31.576356], [1.603546, 4.301974, 39.418888], [4.153668, 4.242006, 24.039369], [4.333923, 4.036553, 31.879802], [4.361551, 3.986544, 39.700853], [4.229715, 4.265101, -0.044369], [0.188051, -0.069662, 25.93585], [0.221086, -0.0241, 33.7374], [0.187201, -0.013586, 41.57371], [2.656346, 2.785765, 25.892587], [2.628725, 2.795533, 33.696285], [2.657798, 2.80471, 41.531393], [1.398377, 1.36477, 27.954517], [1.423305, 1.363077, 35.774553], [1.455819, 1.351853, 43.573868], [4.25586, 1.373422, 27.694714], [4.243762, 1.379416, 35.504807], [4.240471, 1.409186, 43.384203], [1.43691, 4.178822, 27.964105], [1.406115, 4.181827, 35.771911], [1.36877, 4.173438, 43.586778], [4.212174, 4.182777, 27.702461], [4.226572, 4.198166, 35.502165], [4.230685, 4.232428, 43.398887], [5.539558, -0.006394, 21.874626], [5.424747, -0.071711, 29.721066], [5.428791, -0.057657, 37.539317], [5.538654, 5.645042, 45.406899], [3.022672, 2.758742, 29.769326], [3.021152, 2.76571, 37.580432], [2.92456, 2.78692, 45.422993], [5.651375, -0.003282, 23.911526], [5.645456, -0.029199, 31.725839], [5.646169, -0.059005, 39.555979], [2.804598, 2.820514, 23.984908], [2.823956, 2.792301, 31.725839], [2.830432, 2.759707, 39.557807], [2.838667, 2.714895, 0.012983], [5.640966, 0.11882, 27.819275], [5.646439, -0.040878, 35.638359], [5.656014, -0.191875, 43.480538], [2.827992, 2.936009, 27.845952], [2.824939, 2.780622, 35.638359], [2.818966, 2.623999, 43.481542], [2.817599, 5.691627, 25.896472], [2.826033, 5.57773, 33.727685], [2.82703, 5.496036, 41.558604], [-0.003958, 2.873058, 25.883017], [0.006984, 2.760894, 33.728549], [0.010108, 2.6864, 41.559787], [2.835948, -0.014147, 22.038856], [2.822921, 0.063745, 29.73955], [2.823844, -0.016487, 37.549032], [2.83743, -0.164748, 45.413625], [5.643415, 2.878568, 29.736764], [5.642893, 2.800349, 37.548168], [5.64235, 2.672267, 45.41362]]}}, "run_times": ["r²SCAN relaxation of a strained layer in the DFT code, 4 runs (20 atoms): 20 to 52 s each on 16 vCPUs (AMD EPYC, Intel Xeon).", "r²SCAN bands and permittivity of a strained layer in the DFT code, 2 runs (20 atoms): 50 to 81 s each on 16 vCPUs (AMD EPYC).", "r²SCAN, HSE06, dielectric-dependent hybrid and spin–orbit levels of a strained layer in the DFT code, 2 runs (20 atoms): 105 to 199 s each on 16 vCPUs (AMD EPYC, Intel Xeon).", "r²SCAN relaxation of the superlattice (120 atoms): 351 s on 16 vCPUs (AMD EPYC)."]}